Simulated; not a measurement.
{"formula": "SrPt2Si2", "space_group": "P4/nmm", "property": "Bader charges", "method": {"name": "r²SCAN, with Bader's analysis of the density", "program": "our DFT code", "known_error": "In our tests on over 100 crystals, our DFT code's and VASP's mean charges of an element differed by 0.01 e in the median, and by about 0.3 e at most, in perchlorates, where our DFT code's match a calculation with all the electrons."}, "notes": ["Sites are numbered by element in the order of the structure's list, and are given only where an element's atoms differ by 0.05 e or more.", "A Bader charge is not an oxidation state: in a salt it's usually smaller, and in an alloy it also counts how the atoms share the space.", "Our own script averages the atoms' charges, and gives any maximum of the density on a bond between two like atoms of a non-metal or metalloid to those atoms.", "Electrons between the atoms, as in an electride, count as an atom's unless the density has a maximum there.", "The values leave out spin–orbit coupling."], "caution": "The crystal's structure or ground state is in some doubt; see the notes after the results.", "structure": {"origin_choice": 2, "cell": {"a": 4.297, "c": 9.926}, "sites": [["Sr", "2c", 0.25, 0.25, 0.2548], ["Pt", "2a", 0.75, 0.25, 0], ["Pt", "2c", 0.25, 0.25, 0.622], ["Si", "2b", 0.75, 0.25, 0.5], ["Si", "2c", 0.25, 0.25, 0.8736]], "relaxed_in": "r²SCAN", "starting_structure": "a calculated one from the Open Quantum Materials Database"}, "values": {"mean_charges_e": {"Sr": 1.4, "Pt": -1.48, "Si": 0.78}, "charges_of_unlike_sites_e": {"Pt1": -1.19, "Pt2": -1.78, "Si1": 0.82, "Si2": 0.75}, "mean_basin_volumes_Å3": {"Sr": 16.6, "Pt": 24.3, "Si": 13.2}}, "ground_state": {"method": "r²SCAN", "program": "our DFT code", "energy_above_hull_meV_per_atom": 29, "magnetic_order": "none"}, "notes_on_the_results": {"notes": ["The remaining notes are on the crystal's structure and ground state.", "The crystal lies 29 meV per atom above another structure of this formula, one from our own calculations in space group C2/c."]}, "run_times": {"this_property": ["Our DFT code, r²SCAN single point with Bader charges (10 atoms, 486 k-points): 29 s on 4 vCPUs (AMD EPYC)."]}}